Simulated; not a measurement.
{"formula": "Hf6ZnSb2", "space_group": "P-62m", "property": "orbital make-up of the electronic states", "method": {"name": "r²SCAN, with Löwdin's projections of the states", "program": "our DFT code", "known_error": "In our tests on 61 crystals, our DFT code and VASP agreed within 0.05 eV on a centre and 1 point on a share nine times in ten, but another choice of orbitals often changes a share by 10 to 60% of itself, and typically moves a centre by 0.1 eV, or by 0.3 for an early metal's d and 0.7 for a metal's p."}, "notes": ["Our DFT code projects the states on free atoms' orbitals, made orthogonal by Löwdin's method, and our own script averages over energy, so counts and shares are approximate.", "A shell's centre is the mean energy of the middle 80% of its filled states, over all its element's atoms, and its marks are the means around their 10% and 90% points. Its count includes its share of the bonds, so a formally empty shell has one too.", "In our tests against measurement (in arXiv:1505.05245 and arXiv:2007.11150), r²SCAN put the d states of Zn and Cd 1.6 to 3.2 eV too high.", "Energies are from the Fermi level, and states are counted down to −17 eV. A shell may have gaps between its marks, so its centre is a mean and needn't be a level. Weight in a distant band can pull a mark far out, and the centre too.", "Densities of states are of both spins, and are converged to about 5%, except beside narrow peaks and in dips. Those at the Fermi level are averaged over about 0.1 eV, so beside a steep edge they take in its tail.", "The rest of the states lies in shells that aren't named, such as most elements' outer s, or in no orbital, as between the atoms. Most metals' empty p shells aren't projected on, so their neighbours' counts and shares take in part of that weight.", "These states are calculated without spin–orbit coupling, which would split Hf 5d and Sb 5p."], "values": {"filled_shells": {"Hf 5d": {"electrons_per_atom": 3.2, "centre_eV": -1.81, "lower_mark_eV": -5.5, "upper_mark_eV": -0.4}, "Zn 3d": {"electrons_per_atom": 9.9, "centre_eV": -7.4, "lower_mark_eV": -7.5, "upper_mark_eV": -7.3}, "Sb 5s": {"electrons_per_atom": 1.4, "centre_eV": -10.58, "lower_mark_eV": -11.3, "upper_mark_eV": -7.8}, "Sb 5p": {"electrons_per_atom": 3.6, "centre_eV": -3.93, "lower_mark_eV": -5.7, "upper_mark_eV": -1.8}}, "states_at_the_fermi_level_per_eV_per_atom": 0.38, "mean_states_per_eV_per_atom_in_ranges_from_the_fermi_level": {"−1.5 to 0 eV": 0.94, "−0.3 to 0 eV": 0.52, "0 to 0.3 eV": 0.37, "0 to 1.5 eV": 0.63}, "shares_at_the_fermi_level_percent": {"Hf 5d": 90, "Sb 5p": 3, "Zn 3d": 1, "the rest": 6}, "states_at_the_fermi_level_per_eV_per_atom_of_its_element": {"Hf 5d": 0.51, "Zn 3d": 0.022, "Sb 5s": 0.004, "Sb 5p": 0.053}}, "structure": {"cell": {"a": 7.578, "c": 3.803}, "sites": [["Hf", "3f", 0.4012, 0, 0], ["Hf", "3g", 0.7577, 0, 0.5], ["Zn", "1a", 0, 0, 0], ["Sb", "2d", "1/3", "2/3", 0.5]], "relaxed_in": "r²SCAN", "starting_structure": "a calculated one from the Alexandria database"}, "ground_state": {"method": "r²SCAN", "program": "our DFT code", "energy_above_hull_meV_per_atom": 0, "magnetic_order": "none"}, "notes_on_the_results": {"notes": ["Within 1.5 eV of the Fermi level the density of states, per eV and atom and averaged over about 0.1 eV, is highest (1.60) at −0.85 eV. It stays above half of that from −1.33 to −0.33 eV. Within 1.5 eV of the Fermi level it is lowest (0.28) at +0.40 eV."]}, "run_times": {"this_property": ["Our DFT code, r²SCAN single point with density of states (9 atoms, 324 k-points, 1,700-point k-mesh for the density of states): 33 s on 16 vCPUs (AMD EPYC)."]}}